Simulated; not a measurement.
{"formula": "TiMnAl2", "space_group": "P4/mmm", "property": "surface energy and work function", "of": {"face": "(1 0 0)", "termination": "half a plane of Al, with TiMn at 1.40 Å beneath it as cut"}, "method": {"name": "r²SCAN on a slab", "program": "dft", "known_error": "In our r²SCAN tests on four faces of Fe and Ni, work functions were 0.25 to 1.0 eV too low, and Fe's mean surface energy matched measurement; other magnets' are untested."}, "notes": ["The slab was started in the crystal's magnetic order, and no other was tried at the face.", "The surface stress is rough: in our test on one face of a metal, it went from 0.8 to 1.9 N/m with the mesh and the thickness.", "The moments are sizes, for each element's outermost atoms, however deep those lie. Each is within a sphere whose radius is about 0.4 of its atom's shortest bond, so a change in that bond at the face changes the value by that alone.", "The cut leaves half of one plane on each side, and a face that ends in a whole plane can have very different values.", "The slab is bare and stoichiometric. A learned potential (PET-OMat) chose its cut and starting positions, from which r²SCAN relaxed it. A reconstruction may have been missed, and no other thickness was tried.", "The remaining notes are on the crystal's structure and ground state.", "r²SCAN can give a metal moments that are too large, or that the real one lacks, and can choose the wrong order."], "caution": "Some of these results are doubtful; see the notes after them.", "structure": {"cell": {"a": 2.801, "c": 7.616}, "sites": [["Ti", "1a", 0, 0, 0], ["Mn", "1b", 0, 0, 0.5], ["Al", "2h", 0.5, 0.5, 0.2665]], "relaxed_in": "r²SCAN", "starting_structure": "a calculated one from the Alexandria database", "slab": {"atoms": 32, "thickness_A": 11.2, "surface_cell": {"a": 2.8, "b": 15.23, "gamma": 90.0}}}, "values": {"surface_energy_J_per_m2": 1.96, "work_function_eV": 4.09, "tensile_surface_stress_averaged_over_directions_N_per_m": 0.8, "outer_atoms_move_out_from_slab_middle_A": {"Al": -0.1}, "moment_within_spheres_of_topmost_atoms_μB": {"Mn": {"least": 3.1, "greatest": 4}}, "their_moment_within_spheres_in_the_crystal_μB": {"Mn": 3.15}}, "ground_state": {"method": "r²SCAN", "program": "dft", "energy_above_hull_meV_per_atom": 25, "magnetic_order": "ferromagnetic", "kind_of_order_is_decided_in_this_method": false}, "notes_on_the_results": {"notes": ["The cut breaks 18.7 Mn–Al (2.66 Å), 18.7 Ti–Al (2.84 Å), 9.4 Al–Al (2.80 Å), 4.7 Mn–Mn (2.80 Å) and 4.7 Ti–Ti (2.80 Å) bonds per nm², for the two new faces together.", "Another cut of this face, which the learned potential puts about as low or lower, wasn't calculated to the end or failed a check.", "The remaining notes are on the crystal's structure and ground state.", "The magnetic order is undecided, since the lowest states are too close to rank with confidence."]}, "run_times": {"this_property": ["The learned potential PET-OMat, first guess at the structure, which DFT may not use (4 atoms): 8 s on 4 vCPUs (AMD EPYC).", "The learned potential PET-OMat, screening and relaxations of candidate slabs, 3 runs (at most 96 atoms): from 26 s (1 face) to 1.7 min (14 faces) on 16 vCPUs, summing to 2.8 min.", "r²SCAN relaxation in a fixed cell, 4 runs (spin-polarised, cell with vacuum): from 35 s (32 atoms, 39 k-points, 4 steps) to 1.8 min (20 atoms, 52 k-points, 5 steps) on 16 vCPUs, summing to 4.0 min.", "r²SCAN single point, 4 runs (spin-polarised): from 29 s (8 atoms, 1,920 k-points) to 91 s (20 atoms, 120 k-points, cell with vacuum) on 16 vCPUs, summing to 3.5 min.", "r²SCAN single point, 4 runs (spin-polarised): from 20 s (4 atoms, 3,600 k-points) to 59 s (4 atoms, 3,480 k-points) on 4 vCPUs (Intel Xeon), summing to 2.9 min.", "Together these used 2.9 vCPU-hours.", "These runs were for 4 cuts of its faces together."]}}